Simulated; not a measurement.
{"formula": "GdCuI", "space_group": "C2/m", "property": "relaxed structure and formation energy", "method": {"name": "r²SCAN+rVV10", "program": "dft", "known_error": "On layered crystals in our tests, it missed measured formation enthalpies by 0.08 eV per atom and volumes by 1.9% on average. Its competing phases and elements may have used any of our builds. Put on one zero, their energies agreed within 0.13 meV per atom in nine of ten, but about one magnetic run in fifty ended in another state."}, "notes": ["A learned potential took the relaxation's first steps, and DFT finished it. No distortion of lower symmetry was looked for, except any that an order of spins or orbitals brings, so the crystal may be unstable against one.", "The values with spin–orbit coupling rest on a further run, with no atom moved and the spins started along c. All the others leave it out.", "The hull is built from a list of measured and predicted phases of these elements, in the same method. Most of those were relaxed by a learned potential and then loosely by DFT, which in a few left the potential's cell as it was.", "In our tests the cohesive energies of 22 transition metals missed by 0.4 eV per atom on average, and a compound carries its elements' errors in proportion.", "Without a U, r²SCAN+rVV10 can turn an insulating oxide or halide with moments into a metal."], "caution": "Some of these results are doubtful; see the notes after them.", "structure": {"cell": {"a": 7.207, "b": 4.112, "c": 11.324, "beta": 91.67}, "sites": [["Gd", "4i", 0.0195, 0, 0.3386], ["Cu", "4i", 0.3354, 0, 0.5018], ["I", "4i", 0.3415, 0, 0.1524]], "relaxed_in": "r²SCAN+rVV10", "before_relaxation": {"source": "a calculated one from the Alexandria database", "space_group": "P-3m1", "cell": {"a": 4.189, "c": 11.985}, "sites": [["Gd", "2c", 0, 0, 0.1538], ["Cu", "2d", "1/3", "2/3", 0.002], ["I", "2d", "1/3", "2/3", 0.6692]]}}, "values": {"formation_energy_eV_per_atom": -0.855, "energy_above_hull_meV_per_atom": 10, "cohesive_energy_eV_per_atom": 4.15, "band_gap_eV": 0.0, "states_at_fermi_level_per_eV_per_atom": 0.19, "unenhanced_sommerfeld_coefficient_mJ_per_K2_per_mol_of_atoms": 0.45, "density_g_per_cm3": 6.89, "volume_Å3_per_atom": 27.95, "magnetic_order": "antiferromagnetic", "kind_of_order_is_decided_in_this_method": true, "net_moment_μB_per_formula_unit": 0.0, "formation_energy_with_spin_orbit_eV_per_atom": -0.848, "band_gap_with_spin_orbit_eV": 0.0, "states_at_fermi_level_with_spin_orbit_per_eV_per_atom": 0.19, "dimensions_of_bonding": 2, "is_polar": false, "nearest_neighbours_Å": {"Cu–Cu": 2.37, "Gd–Cu": 2.89, "Gd–I": 3.18}, "neighbours": {"Gd": "6 Cu at 2.89 to 3.17 Å, 3 I (1 at 3.18 and 2 at 3.19 Å) and 1 Gd at 3.67 Å", "Cu": "3 Cu (1 at 2.37 and 2 at 2.40 Å) and 6 Gd at 2.89 to 3.17 Å", "I": "3 Gd (1 at 3.18 and 2 at 3.19 Å) [IGd₃ trigonal pyramid]"}, "lowest_mixture_of_other_formulas": [{"formula": "GdCu2", "space_group": "Imma", "share_of_atoms": 0.5, "formation_energy_eV_per_atom": -0.197, "structure_is_from": "the Materials Project"}, {"formula": "GdI2", "space_group": "R3m", "share_of_atoms": 0.5, "formation_energy_eV_per_atom": -1.533, "structure_is_from": "Alexandria"}], "energy_above_that_mixture_meV_per_atom": 10}, "notes_on_the_results": {"notes": ["The states at the Fermi level are averaged over about 0.1 eV. Its bands overlap so little that this average may be what gives it most of them, so they and the Sommerfeld coefficient are only rough.", "The crystal's relaxation began in space group P-3m1 with 6 atoms in the primitive cell, and didn't keep that symmetry.", "Through its 3 I, Gd shares corners with 6 Gd (Gd–I–Gd 80 to 81°). That count leaves out Cu.", "The strongest bonds, judged by their lengths, form layers, and the shortest contact between those is I–I at 4.19 Å.", "The formation energy is relative to ferromagnetic hcp Gd, fcc Cu and solid I₂.", "Another structure of this formula, one from Alexandria in space group P-3m1, lies 4 meV per atom above the crystal, which counts as a tie, and has nearly the same volume.", "Against the structure on which the magnetic orders were first compared, the lowest one's relaxation strains the crystal by up to 1.8% and shifts atoms by up to 0.14 Å.", "It has no gap, as the valence and conduction bands overlap, by at least 0.06 eV.", "With spin–orbit coupling it has no gap, as the valence and conduction bands overlap by at least 0.06 eV. Without it there is none, as they overlap by at least 0.06 eV. The two overlaps come from different k-points, so a change in them needn't all be the coupling's.", "r²SCAN+rVV10 can choose the wrong magnetic order in a metal."]}, "run_times": {"relaxation_and_ground_state": ["The learned potential PET-OMat, first guess at the structure, which DFT may not use (6 atoms): 7 s on 4 vCPUs (AMD EPYC).", "r²SCAN+rVV10 single point, 5 runs (6 atoms, spin-polarised): from 17 s (72 k-points) to 24 s (400 k-points, light settings) on 4 vCPUs (Intel Xeon), summing to 99 s.", "r²SCAN+rVV10 single point, 10 runs (spin-polarised, light settings): from 8 s (6 atoms, 576 k-points) to 2.8 min (24 atoms, 144 k-points) on 16 vCPUs (Intel Xeon), summing to 8.9 min.", "r²SCAN+rVV10 relaxation, 7 runs (spin-polarised): from 20 s (6 atoms, 243 k-points, 6 steps) to 2.2 min (24 atoms, 60 k-points, 9 steps) on 16 vCPUs (Intel Xeon), summing to 6.3 min.", "r²SCAN+rVV10 single point with band energies, 2 runs (24 atoms, 144 k-points, spin-polarised): 2.2 min (bands at 27 k-points) and 6.2 min (bands at 125 k-points) on 16 vCPUs (Intel Xeon).", "r²SCAN+rVV10 single point with density of states (24 atoms, 36 k-points, 288-point k-mesh for the density of states, spin-polarised): 5.5 min on 16 vCPUs (Intel Xeon).", "r²SCAN+rVV10+SOC single point with density of states (24 atoms, 36 k-points, 288-point k-mesh for the density of states): 80 min on 16 vCPUs (Intel Xeon).", "r²SCAN+rVV10+SOC single point with band energies (24 atoms, 36 k-points, bands at 14 k-points): 4.8 min on 16 vCPUs (Intel Xeon).", "Together these used 30 vCPU-hours."]}}